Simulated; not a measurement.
{"formula": "Hf4PtZn3", "space_group": "Pmm2", "property": "optical response and colour of a metal", "method": {"name": "r²SCAN", "program": "dft", "known_error": "In our tests on 21 metals, its reflectance near 633 nm missed the measured one by 4 percentage points in the median, but by 19 to 28 in copper, TiN and AuAl₂, and in an earlier test by 38 in VN."}, "notes": ["The spectrum is that of independent particles, without local fields or spin–orbit coupling. The free electrons' damping isn't calculated, but taken as 0.1 eV. The transitions between bands are smeared by 0.1 eV, and their lifetimes, which would smooth peaks and dips, are left out.", "A reflectance is a flat surface's at normal incidence, and the colour is that of its mirror reflection in daylight. They and ε are means over polarisations. The film is free-standing and has that mean ε, and the sunlight is AM1.5G. The sphere is far smaller than the wavelength, and a value for a range is a mean over photon energy.", "The lowest plasmon is taken as the first energy at which ε₁ rises through zero with an ε₂ under 2, or under 5 if that zero is sharp. The strongest peak of energy loss can lie far higher. Over 8 eV ε₁ often grazes zero, so the plasmon can be many eV wide, and another zero could have counted. Its energy hasn't been tested against measurement."], "values": {"unscreened_plasma_energy_of_free_electrons_eV": 3.32, "least_unscreened_plasma_energy_over_polarisations_eV": 1.9, "polarisation_of_plasmon_and_onset": "along a", "lowest_plasmon_eV": 15.07, "interband_onset_eV": null, "reflectance_percent": {"450 nm": 42, "550 nm": 48, "633 nm": 52, "650 nm": 55}, "permittivity_at_633_nm": {"ε1": -3.6, "ε2": 13}, "interband_ε2": {"0.5 eV": 85, "0.75 eV": 60, "1 eV": 41, "1.25 eV": 28, "1.5 eV": 22, "2 eV": 12, "3 eV": 8.5, "5 eV": 9.6}, "plasmonic_quality_−ε1/ε2_at_633_nm": 0.29, "colour_CIELAB": {"L*": 75, "a*": 0, "b*": 7, "C*": 7}, "sunlight_absorbed_by_an_opaque_piece_percent": 42, "daylight_through_a_10_nm_film_percent": 35, "width_of_hyperbolic_range_eV": 0.0, "absorption_of_a_small_sphere_in_water_um2_per_um3": {"400 to 700 nm": 21, "700 to 1350 nm": 5.6}, "mean_interband_ε2_from_800_to_2500_nm": 44}, "structure": {"cell": {"a": 3.344, "b": 4.176, "c": 10.451}, "sites": [["Hf", "1a", 0, 0, 0], ["Hf", "1b", 0, 0.5, 0.3168], ["Hf", "1c", 0.5, 0, 0.5042], ["Hf", "1d", 0.5, 0.5, 0.8087], ["Pt", "1a", 0, 0, 0.7367], ["Zn", "1b", 0, 0.5, 0.5805], ["Zn", "1c", 0.5, 0, 0.2286], ["Zn", "1d", 0.5, 0.5, 0.0833]], "relaxed_in": "r²SCAN", "starting_structure": "a calculated one from the Alexandria database"}, "ground_state": {"method": "r²SCAN", "program": "dft", "energy_above_hull_meV_per_atom": 47, "magnetic_order": "none"}, "notes_on_the_results": {"notes": ["The free electrons' plasma energy is 3.32 eV (4.2 along a, 3.5 along b and 1.9 along c). The plasmon is given for light polarised along a, where the crystal conducts best. That polarisation's ε₁ first rises through zero at 3.08 eV, but with an ε₂ of 8.0 that is too damped to count as a plasmon. The lowest zero that is sharp, or has little loss, is the plasmon at 15.07 eV.", "Up to 8 eV, the mean ε₂ of the transitions between bands has a local peak of 8.8 at 7.5 eV. For light polarised along a, the ε₂ of the transitions between bands is already over 1 at 0.3 eV, the lowest energy that is looked at, so no onset is given. A clear window, in which it stays under 1 just above the plasmon, is looked for only where the plasmon lies under 5 eV.", "At 633 nm, by axis, ε is −4.9 + 14i along a, −1.3 + 10i along b and −4.6 + 13i along c. Depending on the polarisation, it reflects 56% along a, 46% along b and 55% along c, a contrast of 10 points.", "The absorption of a small sphere of it in water has no strong, clear peak between 0.5 and 5 eV, but rises to 46 μm² per μm³ by 5 eV. The sphere's plasmon needs ε₁ near −3.5 and a small ε₂.", "From 4.69 eV to 6.60 eV, ε₁ is negative for one polarisation and positive for another, and that is the widest of several such stretches. But to count as hyperbolic it has to be larger in size than ε₂ in both, and no such range is 0.05 eV wide. Within that stretch it comes nearest at 5.84 eV, where ε is 1.4 + 7.6i along a, −0.53 + 6.9i along b and −2.2 + 7.4i along c."]}, "run_times": {"this_property": ["r²SCAN single point with independent-particle optics (8 atoms, 420 k-points, 210-point k-mesh for the optics, 152 bands, k·p interpolation between the k-points): 1.9 min on 4 vCPUs (AMD EPYC)."]}}